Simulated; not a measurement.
{"formula": "MnRh4CuIn2", "space_group": "P4/mmm", "property": "magnetic moments under pressure", "method": {"name": "r²SCAN, from cells of slightly less and more volume with the shape and atoms relaxed, at 0 K", "program": "dft", "known_error": "In our tests of r²SCAN on three strongly magnetic metals, the net moment's fall with pressure was within 12% of the measured one in two of them, but three times too small in YFe₂, and in 29 crystals whose d ln m/d ln V was 1 or more, another meta-GGA found no magnetic order in half, and typically differed by a factor of two in the rest."}, "notes": ["The remaining notes are on the crystal's structure and ground state.", "A non-collinear magnetic order, of which none was calculated, may be lower.", "r²SCAN can give a metal moments that are too large, or that the real one lacks, and can choose the wrong order."], "values": {"log_moment_slope_with_log_volume": 0.45, "hydrostatic_bulk_modulus_GPa": 180}, "structure": {"cell": {"a": 4.385, "c": 6.21}, "sites": [["Mn", "1a", 0, 0, 0], ["Rh", "4i", 0, 0.5, 0.2518], ["Cu", "1d", 0.5, 0.5, 0.5], ["In", "1b", 0, 0, 0.5], ["In", "1c", 0.5, 0.5, 0]], "relaxed_in": "r²SCAN", "starting_structure": "a calculated one from the Open Quantum Materials Database"}, "ground_state": {"method": "r²SCAN", "program": "dft", "energy_above_hull_meV_per_atom": 30, "magnetic_order": "antiferromagnetic"}, "notes_on_the_results": {"notes": ["With 2% less and more volume (steps of 0.02 in ln V), and the shape and atoms relaxed, in the same magnetic order, the pressure changes by +3.77 and −3.41 GPa, which is a bulk modulus of 180 GPa. Each 1% of volume changes a by 0.33% and c by 0.33%.", "The integral of the spin density's size, which is 0.60 μB per atom, changes by −0.91% when squeezed and by +0.89% when stretched, so d ln m/d ln V is 0.45."]}, "run_times": {"this_property": ["r²SCAN relaxation in a fixed cell, 8 runs (16 atoms, 384 k-points, spin-polarised): from 34 s (1 step) to 67 s (3 steps) on 16 vCPUs (AMD EPYC), summing to 6.5 min."]}}